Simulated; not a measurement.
{"step": "cyclo[C(CH)CCCCHCH]* → cyclo[C(C)CCCCHCH]* + H*", "face": "Ru(10-15)", "about": "Part of a network of reactions for the thermal atomic layer deposition of Ru on itself. The slab was cut from the crystal at rev-vdW-DF2's lattice (a = 2.711, c = 4.276 Å), and is 7.2 Å thick, with its lowest 50% of atoms held. It has narrow (0001) terraces, between steps of both close-packed sorts. In rev-vdW-DF2's tests of this slab with Cl, CO and an adatom, a finer k-mesh than the energies' moved an energy of adsorption by up to 0.01 eV (0.6%), a wider cell (where the site was the same) by 0.01 eV (0.6%), and more held layers by 0.13 eV (7.0%), where the percentages are of those energies' mean size.", "method": "Plane-wave PAW DFT in our DFT code. rev-vdW-DF2 made the structures and vibrations, from starts that learned potentials proposed, and r²SCAN+rVV10, optB88-vdW and RPBE are single points on those structures. optB88-vdW is close kin to rev-vdW-DF2, so their agreement shows little, and RPBE has no dispersion, so it binds large fragments too weakly. A star marks what is adsorbed. Each fragment is alone in its cell on a clean face, where a film that grows is crowded and rough. Energies are electronic, with no zero-point energy unless they say so. The slab is Ru80, with its lowest 40 atoms held, in a cell of 1.35 nm² by 25 Å, with a dipole correction. Its k-mesh is 2×2 shifted for structures and 3×3 for energies, which are extrapolated from a Gaussian smearing of 0.2 eV. Each energy had a search for lower electronic states. rev-vdW-DF2's also tested for a magnet, and the other methods have spin only where it found one. Wavenumbers are with the slab held still, so by the reduced mass the stretch of a bond to one of its atoms is too low, by up to about half where that atom is much the lighter. Reactants and products are each at their lowest found, and apart, from runs that aren't among those timed here. Atoms count as bonded within 1.22 times the sum of their covalent radii plus 0.1 Å, and hollows of different stacking aren't told apart.", "search": "The learned potential PET-MAD began 18 scans and 40 guesses with the bonds half made, and refined the lowest, which it also tried at 24 other places. Another learned potential climbed from 32 copies of the lowest tops. DFT tried 3 of the lowest paths, and a lower one may exist. Moves between sites and conformers are taken to be faster than the step. One calculator jumped between all these structures, which is the likely cause of any warning on its trajectory's energy.", "known_errors": ["Against 15 barriers of small molecules on Ru, Rh, Ir and NiAl, derived from measurements (three are those of functionals that match molecular beams, one of them RPBE), the mean absolute error was 0.41 eV (46% of the mean size) in rev-vdW-DF2, 0.50 (55%) in r²SCAN+rVV10, 0.35 (39%) in optB88-vdW and 0.16 (18%) in RPBE. On average rev-vdW-DF2 put the 7 from the gas 0.56 eV (77%) too low, the 5 splittings on the surface 0.29 eV (31%) too low and the 3 recombinations 0.28 eV (22%) too high. In rev-vdW-DF2, 29 differences between them of over 0.2 eV (0.87 on average) were 58% off, and 86% had the right sign. So rev-vdW-DF2 missed our pass mark (0.2 eV and 25%, with differences under 50% off and 85% right in sign). RPBE met it. Trends between faces are barely tested. No measured case had a halogen, a precursor or a large ligand, or was on Mo or a silicide.", "A random 162 steps were searched again on PET-MAD alone, about three times as hard and from another seed. In rev-vdW-DF2 its top was over 0.1 eV lower (about 14% of a typical barrier) in 24, and that much higher in 11. Only 10 of the lower ones were converged saddles that lead to the products, and those were at most 0.5 eV lower.", "As a test of the program alone, VASP made r²SCAN+rVV10 single points on the same structures for 1099 steps of smaller fragments without spin. Its barriers differed from our DFT code's by a mean 0.004 eV (0.6% of their mean size), and by at most 0.03."], "outcome": "The top is a saddle that was converged on DFT's forces, with a negative curvature along its mode. DFT relaxations from its two sides gave the structures before and after it. Those could stop at 0.05 eV/Å, so either may be a shelf and no true minimum.", "top_above_the_reactants_eV": {"rev-vdW-DF2": 0.75, "r²SCAN+rVV10": 0.75, "optB88-vdW": 0.69, "RPBE": 0.57, "range": "0.18 eV, 26% of their mean size (0.06 eV without RPBE)"}, "reaction_energy_eV": {"rev-vdW-DF2": 0.01, "r²SCAN+rVV10": -0.14, "optB88-vdW": 0.06, "RPBE": 0.11, "range": "0.25 eV, of values near zero (0.20 eV without RPBE)", "signs": "differ"}, "rates": {"about": "By transition-state theory, at kT/h over the highest in free energy of the top and the two sides, with no tunnelling, diffusion or count of equivalent paths. Where two fragments meet, a constant is per site, and is to be multiplied by both coverages. The adsorbate's atoms vibrate harmonically on a rigid slab, with imaginary modes and those under 50 cm⁻¹ raised to that, which understates the entropy of what is loosely bound.", "°C": [200, 300, 400], "forward": {"rev-vdW-DF2_zero_point_change_to_the_top_eV": -0.12, "rev-vdW-DF2_prefactor_over_the_top_at_300_°C_per_s": "2.1e+13", "log10_rate_constant_per_s": {"rev-vdW-DF2": [6.5, 7.8, 8.7], "r²SCAN+rVV10": [6.5, 7.7, 8.6], "optB88-vdW": [7.2, 8.3, 9.1], "RPBE": [8.4, 9.4, 10.0], "range": [1.9, 1.7, 1.4], "range_without_RPBE": [0.7, 0.6, 0.5]}}, "backward": {"rev-vdW-DF2_zero_point_change_to_the_top_eV": -0.01, "rev-vdW-DF2_prefactor_over_the_top_at_300_°C_per_s": "1.3e+13", "log10_rate_constant_per_s": {"rev-vdW-DF2": [5.3, 6.7, 7.7], "r²SCAN+rVV10": [3.7, 5.4, 6.6], "optB88-vdW": [6.6, 7.7, 8.6], "RPBE": [8.3, 9.2, 9.8], "range": [4.6, 3.8, 3.2], "range_without_RPBE": [2.9, 2.3, 2.0]}}}, "in_rev-vdW-DF2": {"apart": {"cyclo[C(CH)CCCCHCH]*": "C to 2 Ru (×4); C to 1 Ru (×3)", "cyclo[C(C)CCCCHCH]*": "C to 3 Ru; C to 1 Ru (×3); C to 2 Ru (×3)", "H*": "H to 2 Ru"}, "along_the_path": {"before": {"eV_against_the_top_on_the_structures_mesh": -0.33, "parting_C1–H2_Å": 1.14, "bonded": "C to 3 Ru (×2); C to 1 Ru (×2); C to 2 Ru"}, "top": {"eV_against_the_top_on_the_structures_mesh": 0.0, "parting_C1–H2_Å": 1.59, "bonded": "C to 3 Ru (×2); H to 1 Ru; C to 1 Ru (×2); C to 2 Ru"}, "after": {"eV_against_the_top_on_the_structures_mesh": -0.62, "parting_C1–H2_Å": 3.17, "bonded": "C to 3 Ru (×2); H to 2 Ru; C to 1 Ru (×2); C to 2 Ru"}}, "at_the_top": {"bonds_to_the_slab_Å": {"C1–Ru(s)": [1.99, 2.02, 2.12], "H2–Ru(s)": [1.69], "C3–Ru(s)": [2.3], "C4–Ru(s)": [2.06, 2.26], "C5–Ru(s)": [2.06, 2.36, 2.39], "C6–Ru(s)": [1.95]}, "own_bonds_Å": {"C1–C3": 1.45, "C3–C4": 1.47, "C4–C5": 1.44, "C5–C6": 1.41, "C6–C7": 1.43, "C3–C9": 1.44, "C7–C9": 1.38}, "bader_charge_e": -1.29, "bader_charges_e": {"C1": -0.45, "C3": -0.05, "C4": -0.26, "C5": -0.29, "C6": -0.26, "C7": 0.01, "C9": -0.01}, "work_function_eV": {"clean": 4.87, "with_it": 4.76}, "d_band_centre_of_the_bonded_atoms_when_clean_eV": -1.44, "largest_move_of_a_slab_atom_Å": 0.25, "wavenumbers_cm-1": "826i 119 164 228 274 309 346 432 438 450 492 556 625 656 667 752 833 909 924 952 1072 1149 1189 1246 1273 1396 1451 1743 3067 3090", "structure_Å": "C1 0.00 0.00 0.85; H2 -0.34 -1.38 1.57; C3 1.27 0.48 1.37; C4 1.84 1.60 0.61; C5 3.26 1.79 0.76; C6 3.99 0.94 1.62; C7 3.36 0.13 2.60; H8 3.94 -0.38 3.38; C9 2.02 -0.14 2.42; H10 1.52 -0.89 3.04; Ru(s) 1.24 0.00 -0.87; Ru(s) -1.24 1.24 -0.09; Ru(s) -0.80 -1.63 -0.04; Ru(s) 0.89 2.73 -0.83; Ru(s) 3.30 1.59 -1.59; Ru(s) 4.64 3.15 0.05; Ru(s) 5.05 0.35 0.09"}}, "run_times": ["a search for a fragment's poses with the learned potential PET-MAD (90 atoms): 1,086 s on 16 vCPUs (Intel Xeon).", "a search for a step's saddles with the learned potential PET-MAD (90 atoms): 1,609 s on 16 vCPUs (Intel Xeon).", "rev-vdW-DF2 search for a saddle and its ends in our DFT code, with the learned potential PET-MAD choosing the steps, 2 runs (90 atoms): 700 to 1,927 s each on 16 vCPUs (AMD EPYC, Intel Xeon).", "rev-vdW-DF2 relaxation of a slab in our DFT code (80 atoms): 45 s on 16 vCPUs (AMD EPYC).", "rev-vdW-DF2 single point on a slab in our DFT code, with a search for lower electronic states, 3 runs (80 to 90 atoms): 31 to 597 s each on 16 vCPUs (AMD EPYC, Intel Xeon).", "r²SCAN+rVV10 single point on a slab in our DFT code, with a search for lower electronic states, 2 runs (80 to 90 atoms): 170 to 229 s each on 16 vCPUs (AMD EPYC).", "optB88-vdW single point on a slab in our DFT code, with a search for lower electronic states, 2 runs (80 to 90 atoms): 45 to 226 s each on 16 vCPUs (AMD EPYC, Intel Xeon).", "RPBE single point on a slab in our DFT code, with a search for lower electronic states, 2 runs (80 to 90 atoms): 39 to 148 s each on 16 vCPUs (AMD EPYC, Intel Xeon).", "searches for saddles and their ends with a learned potential, and not DFT (90 atoms): 32 s on one shared H100.", "rev-vdW-DF2 force constants of an adsorbate by finite differences in our DFT code, 2 runs (90 atoms): 661 to 1,779 s each on 16 vCPUs (AMD EPYC, Intel Xeon)."]}